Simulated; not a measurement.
{"formula": "Sr2Rh3CuZn4", "space_group": "P-4m2", "property": "electric field gradients and quadrupole couplings", "method": {"name": "r²SCAN", "program": "dft", "known_error": "In our tests on 74 crystals, 83 quadrupole couplings of various elements lay typically 10% from the measured ones, and within 25% four times in five, though small ones can be far off."}, "notes": ["The gradients are for atoms at rest. Vzz is the tensor's principal value of largest size. A coupling is the size of eQVzz/h, for the isotope's tabulated quadrupole moment Q (Stone, IAEA, INDC(NDS)-0833, 2021). A site's number counts its element's sites in the structure's order."], "values": {"sites": {"Sr": {"Vzz_1e21_V_per_m2": -1.62, "asymmetry": 0.62, "isotope": "87Sr", "quadrupole_coupling_size_MHz": 11.9, "highest_NQR_line_MHz": 1.92}, "Rh1": {"Vzz_1e21_V_per_m2": 2.1, "asymmetry": 0.0}, "Rh2": {"Vzz_1e21_V_per_m2": -2.3, "asymmetry": 0.15}, "Cu": {"Vzz_1e21_V_per_m2": 4.91, "asymmetry": 0.0, "Vzz_axis": "along c", "isotope": "63Cu", "quadrupole_coupling_size_MHz": 26.1, "highest_NQR_line_MHz": 13.1}, "Zn1": {"Vzz_1e21_V_per_m2": -0.13, "asymmetry": 0.0, "isotope": "67Zn", "quadrupole_coupling_size_MHz": 0.379, "highest_NQR_line_MHz": 0.114}, "Zn2": {"Vzz_1e21_V_per_m2": 0.29, "asymmetry": 0.0, "isotope": "67Zn", "quadrupole_coupling_size_MHz": 0.847, "highest_NQR_line_MHz": 0.254}, "Zn3": {"Vzz_1e21_V_per_m2": 5.21, "asymmetry": 0.76, "isotope": "67Zn", "quadrupole_coupling_size_MHz": 15.4, "highest_NQR_line_MHz": 4.24}}}, "structure": {"cell": {"a": 4.23, "c": 10.408}, "sites": [["Sr", "2g", 0, 0.5, 0.2513], ["Rh", "1a", 0, 0, 0], ["Rh", "2g", 0, 0.5, 0.6314], ["Cu", "1b", 0.5, 0.5, 0], ["Zn", "1c", 0.5, 0.5, 0.5], ["Zn", "1d", 0, 0, 0.5], ["Zn", "2g", 0, 0.5, 0.8728]], "relaxed_in": "r²SCAN", "starting_structure": "a calculated one from the Alexandria database"}, "ground_state": {"method": "r²SCAN", "program": "dft", "energy_above_hull_meV_per_atom": 64, "magnetic_order": "none"}, "notes_on_the_results": {"notes": ["By Löwdin's projections, Cu's d orbitals hold 9.80 electrons, and dxy + dx²−y² − (dxz + dyz)/2 − dz² is −0.02, with z along the axis of Vzz. These counts move charge from anions to cations, so they compare only between sites with like neighbours, and to about 0.03 electron. A positive imbalance makes Vzz more positive, but uneven p orbitals, which aren't counted, often outweigh it.", "At Sr, Rh1, Rh2, Zn1, Zn2 and Zn3, a coarser mesh of k-points may change the gradient by up to a quarter, or by 0.04 × 10²¹ V/m² where it is small."]}, "run_times": {"this_property": ["r²SCAN single point with electric field gradients (10 atoms, 2,250 k-points): 25 s on 16 vCPUs (AMD EPYC).", "r²SCAN single point with electric field gradients (10 atoms, 968 k-points): 56 s on 4 vCPUs (AMD EPYC).", "r²SCAN single point (10 atoms, 486 k-points): 49 s on 4 vCPUs (AMD EPYC).", "Together these used 14 vCPU-minutes."]}}